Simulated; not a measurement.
{"material": "amorphous Ge₀.₉Hf₀.₁O₂ on GaN", "family": "amorphous insulators on GaN and silicon carbide", "design": {"channel": "GaN", "host": "Ge", "guest": "Hf", "share": 0.1, "nitrogen": 0}, "what": "one cell of amorphous Ge₀.₉Hf₀.₁O₂", "formula": "Hf4Ge34O76", "method": "Quenched from the melt with the learned potential PET-MAD, which also gave the vibrations, and relaxed with its cell in r²SCAN (our DFT code). The gap with vibrations is from one snapshot, so its difference from the gap at rest is noisy. A gap is at Γ. It passes over one filled level for every 20 anions, and up to as many empty ones that are spread over fewer than ten atoms. The optical permittivity is from r²SCAN in VASP.", "check_against_measurements": {"summary": "Barriers for holes were compared with 18 photoemission values from three groups, mostly of simple oxides on GaN. A change of insulator within one group's values was 0.63 eV off, against 1.03 eV for predicting no change, but among the metal oxides alone it was hardly better than predicting no change. Barriers for electrons failed the same check (1.6 eV off, no better than no change), and oxynitrides, the interface's own dipole and the other properties are unchecked.", "properties": {"barrier for holes": {"bar": "missed, with an error in a change of 0.63 eV, where 0.5 was allowed and predicting no change gives 1.03", "least_change_taken_as_resolved": "0.65 eV"}}, "failed": {"barrier for electrons": "an error in a change of 1.63 eV, against a bar of 0.50 and 1.60 for predicting no change"}}, "known_limit": "Against 12 measured cases on GaN and SiC, ten of this method's conduction edges were within about 0.8 eV, as often high as low. MgO's was about 3 eV too low, and that of an oxide of Al and Ti 1.5 eV too high. So a change in the barrier for electrons between insulators was no better than predicting none.", "caveats": ["By our own rule, a cell is partly crystallised if its cations' strongest Bragg peak is over half a perfect crystal's. Glassy ones have 0.15 to 0.4 of it, and some lie between.", "The hybrid's gaps of these glasses can miss those of real films by about 2 eV either way. Silica's is 9.9 eV against a measured 8.9 (Afanas'ev and Stesmans, 2000), and MgO's barriers on GaN are 2.3 eV for holes and 0.1 for electrons, against a measured 1.2 and 2.8 (Supardan and colleagues, 2019)."], "quench_ps": 14.7, "partly_crystallised": false, "density_g_cm3": 3.824, "optical_permittivity_zz": 2.511, "gap_ev": {"r2scan": 3.863, "hse06": 5.038, "dielectric_dependent_pbe0": 7.349, "dielectric_dependent_pbe0_with_vibrations": 7.17}, "cations": {"Ge": {"anions_around": 4.0, "median_bond_angstrom": 1.747}, "Hf": {"anions_around": 5.0, "median_bond_angstrom": 1.996}}, "largest_force_left_ev_angstrom": 0.052, "structure_from_learned_potential": {"lattice_angstrom": [[12.336, 0.0, 0.0], [0.0, 12.336, 0.0], [0.0, 0.0, 12.336]], "sites_fractional": [["O", 0.6434, 0.1725, 0.3312], ["Ge", 0.1322, 0.3532, 0.0891], ["O", 0.542, 0.0722, 0.9766], ["O", 0.226, 0.5541, 0.7416], ["Ge", 0.8791, 0.0722, 0.3706], ["O", 0.4558, 0.9173, 0.8284], ["O", 0.6405, 0.7932, 0.22], ["O", 0.968, 0.5614, 0.0905], ["Ge", 0.7023, 0.4597, 0.3237], ["O", 0.4239, 0.8469, 0.6102], ["O", 0.7061, 0.06, 0.8146], ["Ge", 0.0926, 0.1891, 0.4213], ["O", 0.2527, 0.6671, 0.4746], ["Hf", 0.3814, 0.5169, 0.717], ["O", 0.8366, 0.6657, 0.5457], ["O", 0.8769, 0.1422, 0.2434], ["Ge", 0.9225, 0.6901, 0.0512], ["Ge", 0.2055, 0.9536, 0.0404], ["O", 0.1113, 0.3516, 0.7358], ["Hf", 0.7939, 0.8428, 0.2395], ["O", 0.0413, 0.5098, 0.5982], ["O", 0.1989, 0.226, 0.0829], ["O", 0.9157, 0.7879, 0.1506], ["O", 0.4306, 0.6877, 0.759], ["O", 0.238, 0.6449, 0.2028], ["Ge", 0.7541, 0.7532, 0.8954], ["O", 0.3282, 0.0153, 0.0031], ["O", 0.6221, 0.7261, 0.8571], ["Ge", 0.9201, 0.6558, 0.433], ["O", 0.253, 0.8279, 0.7676], ["O", 0.4183, 0.5025, 0.1223], ["Ge", 0.5245, 0.861, 0.1833], ["O", 0.4993, 0.8536, 0.0425], ["O", 0.5485, 0.0367, 0.5663], ["O", 0.5426, 0.5175, 0.7562], ["O", 0.3212, 0.1094, 0.2623], ["O", 0.4434, 0.1685, 0.4111], ["Ge", 0.5041, 0.1692, 0.5475], ["Hf", 0.6909, 0.7007, 0.4791], ["O", 0.5814, 0.4017, 0.2762], ["O", 0.2065, 0.4302, 0.1792], ["Ge", 0.0546, 0.0351, 0.8377], ["Ge", 0.8939, 0.4447, 0.1217], ["O", 0.1126, 0.9519, 0.9364], ["Ge", 0.0515, 0.4424, 0.475], ["Ge", 0.4952, 0.9158, 0.5108], ["O", 0.7622, 0.8846, 0.9474], ["O", 0.5008, 0.163, 0.7716], ["O", 0.8426, 0.9387, 0.3599], ["O", 0.215, 0.1349, 0.4758], ["O", 0.7635, 0.3627, 0.4083], ["Ge", 0.5124, 0.4007, 0.152], ["O", 0.0022, 0.739, 0.9431], ["O", 0.0006, 0.3514, 0.1421], ["Ge", 0.6022, 0.1399, 0.8667], ["Ge", 0.7003, 0.3157, 0.0214], ["O", 0.144, 0.3766, 0.9485], ["O", 0.6617, 0.2637, 0.8968], ["O", 0.7966, 0.4813, 0.2189], ["Ge", 0.3071, 0.5232, 0.2072], ["Ge", 0.454, 0.9607, 0.9636], ["O", 0.5144, 0.9997, 0.2152], ["Ge", 0.3242, 0.0831, 0.4051], ["Ge", 0.1967, 0.1431, 0.1952], ["O", 0.378, 0.5001, 0.5608], ["O", 0.0275, 0.3009, 0.4788], ["O", 0.816, 0.7144, 0.349], ["O", 0.6578, 0.5672, 0.4015], ["O", 0.6255, 0.6901, 0.6237], ["O", 0.0313, 0.7409, 0.4242], ["O", 0.4572, 0.2702, 0.1556], ["O", 0.0534, 0.1725, 0.8706], ["Ge", 0.1001, 0.4939, 0.7268], ["Ge", 0.2944, 0.5334, 0.4536], ["O", 0.3781, 0.372, 0.7791], ["O", 0.6903, 0.2102, 0.1212], ["O", 0.0453, 0.7677, 0.7073], ["O", 0.8453, 0.1003, 0.0037], ["O", 0.381, 0.9573, 0.4297], ["Ge", 0.3808, 0.2366, 0.7503], ["O", 0.6143, 0.2555, 0.5441], ["Ge", 0.5767, 0.6513, 0.7472], ["Ge", 0.9761, 0.6979, 0.8087], ["O", 0.0043, 0.5587, 0.8082], ["Ge", 0.7098, 0.2366, 0.4381], ["O", 0.1137, 0.9998, 0.7137], ["Ge", 0.2777, 0.7799, 0.2139], ["O", 0.2367, 0.8245, 0.0858], ["O", 0.0117, 0.0747, 0.4215], ["O", 0.963, 0.5221, 0.3956], ["O", 0.1242, 0.2208, 0.2869], ["Ge", 0.8085, 0.0093, 0.8998], ["O", 0.1462, 0.0196, 0.1522], ["O", 0.7891, 0.6681, 0.0029], ["Ge", 0.3907, 0.825, 0.7436], ["O", 0.4154, 0.7904, 0.2425], ["O", 0.7421, 0.9782, 0.1618], ["O", 0.922, 0.9905, 0.8193], ["O", 0.3681, 0.5125, 0.3349], ["Hf", 0.5115, 0.1524, 0.2494], ["O", 0.1865, 0.4442, 0.4327], ["O", 0.8117, 0.1464, 0.4725], ["Ge", 0.1448, 0.8645, 0.683], ["O", 0.8385, 0.7255, 0.7848], ["O", 0.6063, 0.4169, 0.0489], ["Ge", 0.166, 0.774, 0.4412], ["O", 0.2055, 0.8389, 0.3211], ["O", 0.3842, 0.2129, 0.6089], ["O", 0.826, 0.3784, 0.0147], ["Ge", 0.1499, 0.2741, 0.8479], ["O", 0.5939, 0.8369, 0.4521], ["O", 0.2644, 0.1912, 0.8182], ["Ge", 0.7901, 0.105, 0.1363], ["O", 0.1772, 0.8685, 0.5458]]}, "structure_after_r2scan": {"lattice_angstrom": [[12.391, 0.423, -0.009], [0.423, 12.167, -0.233], [-0.009, -0.233, 12.69]], "sites_fractional": [["O", 0.6241, 0.1764, 0.3238], ["Ge", 0.1304, 0.3558, 0.0873], ["O", 0.5334, 0.0741, 0.9757], ["O", 0.236, 0.5552, 0.7297], ["Ge", 0.877, 0.0688, 0.3681], ["O", 0.451, 0.9167, 0.8343], ["O", 0.6404, 0.793, 0.2166], ["O", 0.9668, 0.5517, 0.0837], ["Ge", 0.7047, 0.4621, 0.3139], ["O", 0.4303, 0.8691, 0.6181], ["O", 0.7069, 0.042, 0.8244], ["Ge", 0.0798, 0.1908, 0.4269], ["O", 0.2513, 0.6581, 0.4716], ["Hf", 0.3926, 0.5143, 0.7049], ["O", 0.8488, 0.6905, 0.5401], ["O", 0.8775, 0.1361, 0.2459], ["Ge", 0.9212, 0.6834, 0.0449], ["Ge", 0.2047, 0.9552, 0.047], ["O", 0.1275, 0.3505, 0.738], ["Hf", 0.7898, 0.8417, 0.238], ["O", 0.0462, 0.5149, 0.6049], ["O", 0.2085, 0.2305, 0.1009], ["O", 0.9081, 0.7799, 0.147], ["O", 0.4407, 0.6878, 0.7422], ["O", 0.236, 0.653, 0.2226], ["Ge", 0.7568, 0.7447, 0.8888], ["O", 0.3252, 0.0139, 0.015], ["O", 0.6287, 0.7177, 0.8453], ["Ge", 0.9261, 0.6674, 0.4265], ["O", 0.2588, 0.8226, 0.7594], ["O", 0.4025, 0.4992, 0.1226], ["Ge", 0.5212, 0.8587, 0.1772], ["O", 0.5041, 0.8505, 0.0389], ["O", 0.5546, 0.0474, 0.5558], ["O", 0.5566, 0.5095, 0.7343], ["O", 0.309, 0.1095, 0.2734], ["O", 0.4272, 0.1774, 0.416], ["Ge", 0.4994, 0.1811, 0.5421], ["Hf", 0.6985, 0.7055, 0.4791], ["O", 0.5792, 0.4257, 0.2676], ["O", 0.1826, 0.4501, 0.1747], ["Ge", 0.0571, 0.0349, 0.8446], ["Ge", 0.8903, 0.4409, 0.1127], ["O", 0.119, 0.9514, 0.94], ["Ge", 0.0513, 0.4448, 0.4836], ["Ge", 0.497, 0.9248, 0.5154], ["O", 0.77, 0.8742, 0.9503], ["O", 0.5089, 0.1599, 0.7719], ["O", 0.8466, 0.9344, 0.3557], ["O", 0.2039, 0.1383, 0.4824], ["O", 0.7583, 0.3544, 0.3902], ["Ge", 0.5085, 0.4022, 0.1515], ["O", 0.0011, 0.7389, 0.9479], ["O", 0.9977, 0.3402, 0.1283], ["Ge", 0.6014, 0.1316, 0.8716], ["Ge", 0.7005, 0.315, 0.0198], ["O", 0.1502, 0.3733, 0.9524], ["O", 0.6654, 0.2513, 0.9017], ["O", 0.8006, 0.4806, 0.2156], ["Ge", 0.2945, 0.5205, 0.2097], ["Ge", 0.4521, 0.9609, 0.9671], ["O", 0.5042, 0.9998, 0.2094], ["Ge", 0.3161, 0.088, 0.4127], ["Ge", 0.1853, 0.1488, 0.205], ["O", 0.3819, 0.4866, 0.5531], ["O", 0.0167, 0.3071, 0.4893], ["O", 0.8168, 0.7147, 0.3448], ["O", 0.6705, 0.5707, 0.401], ["O", 0.6365, 0.6883, 0.619], ["O", 0.0365, 0.743, 0.4033], ["O", 0.4565, 0.2733, 0.1639], ["O", 0.0617, 0.176, 0.8727], ["Ge", 0.114, 0.4944, 0.7247], ["Ge", 0.292, 0.5181, 0.4522], ["O", 0.3893, 0.3779, 0.7804], ["O", 0.7039, 0.2227, 0.124], ["O", 0.0513, 0.7676, 0.7175], ["O", 0.8501, 0.0859, 0.0125], ["O", 0.3822, 0.9622, 0.4355], ["Ge", 0.3879, 0.2392, 0.7546], ["O", 0.6009, 0.2701, 0.5297], ["Ge", 0.5868, 0.6442, 0.7338], ["Ge", 0.9846, 0.7002, 0.8137], ["O", 0.0222, 0.5594, 0.814], ["Ge", 0.6953, 0.2391, 0.4256], ["O", 0.1137, 0.9988, 0.7211], ["Ge", 0.2782, 0.7856, 0.2215], ["O", 0.2341, 0.8256, 0.0965], ["O", 0.0065, 0.0753, 0.423], ["O", 0.9671, 0.5257, 0.4019], ["O", 0.1085, 0.226, 0.2978], ["Ge", 0.8138, 0.9981, 0.9072], ["O", 0.138, 0.0279, 0.1536], ["O", 0.7937, 0.6566, 0.9901], ["Ge", 0.3955, 0.829, 0.7411], ["O", 0.4169, 0.7911, 0.2359], ["O", 0.7371, 0.9821, 0.1663], ["O", 0.9281, 0.9883, 0.8278], ["O", 0.3542, 0.4866, 0.3306], ["Hf", 0.4883, 0.1518, 0.2565], ["O", 0.1865, 0.4299, 0.444], ["O", 0.7957, 0.1429, 0.4634], ["Ge", 0.1449, 0.8603, 0.6845], ["O", 0.8471, 0.723, 0.7831], ["O", 0.5937, 0.4127, 0.0451], ["Ge", 0.1665, 0.7725, 0.4386], ["O", 0.2135, 0.848, 0.3342], ["O", 0.3836, 0.218, 0.6159], ["O", 0.8179, 0.3838, 0.0074], ["Ge", 0.1563, 0.273, 0.8488], ["O", 0.5947, 0.8392, 0.4539], ["O", 0.2787, 0.1928, 0.8235], ["Ge", 0.7917, 0.1033, 0.1401], ["O", 0.1663, 0.8617, 0.5495]]}, "run_times": ["r²SCAN and HSE06 on the channel's crystal in our DFT code (4 atoms): 11 s on 16 vCPUs (Intel Xeon).", "melt, quench and vibrations of the glass with PET-MAD, 6 runs (114 atoms): 2,131 to 3,121 s each on 4 vCPUs (AMD EPYC).", "r²SCAN relaxation of the glass in our DFT code, 6 runs (114 atoms): 159 to 600 s each on 16 vCPUs (AMD EPYC, Intel Xeon).", "levels of the glass in our DFT code, once with HSE06 and twice with dielectric-dependent PBE0, 6 runs (114 atoms): 840 to 1,752 s each on 16 vCPUs (Intel Xeon).", "melt and quench of the insulator on the channel with PET-MAD, 10 runs (297 atoms): 1,336 to 2,138 s each on 16 vCPUs (AMD EPYC).", "r²SCAN relaxation of the stack in our DFT code, 10 runs (387 atoms): 383 to 816 s each on 16 vCPUs (AMD EPYC, Intel Xeon)."]}